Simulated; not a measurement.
{"formula": "MnZrTe3", "space_group": "P2_1/m", "property": "phonon spectrum", "method": {"name": "harmonic phonons by finite displacements in r²SCAN+rVV10", "program": "The DFT code for the forces and phonopy 4.13 for the interpolation, with our own scripts for the force constants and sums", "known_error": "In our tests of r²SCAN on magnetic insulators, mostly with a U, the highest optical frequency at Γ, without any longitudinal shift, was typically 1% from the measured one and at worst 35% (17 crystals), and the entropy, which lacks the spins' part, up to 22% too low (4)."}, "notes": ["The force constants are from frozen waves at 8 distinct wavevectors, on a superlattice that is at least 8 Å across. The softest waves were calculated again with more k-points.", "The band gap in r²SCAN+rVV10 is too small for Born charges, so the LO–TO splitting is left out near Γ, and the top of each band of modes may be too low. So may the highest frequency, and any gap between the bands may be too wide or not be real.", "On a superlattice under 10 Å across the displacements may be off by 5% or more, since it has few of the long waves on which they rest.", "The sums over the modes are given whether or not the crystal survives to each temperature, and leave out anharmonicity, thermal expansion and the spins' part.", "An instability between the calculated wavevectors could be missed, as could a weak one to a uniform strain.", "The Debye temperature is that of a Debye spectrum with the same mean frequency, and can lie far from the usual one, which rests on the sound waves.", "The dispersion's lines are in the reciprocal axes of the conventional cell, and run from Γ up to the wave that doubles the primitive cell. A point with * is interpolated, which is least sure for the lowest branches, and can make a real mode imaginary. On a superlattice under 10 Å across, a low mode with * can be off by half or more, as one was in our test of HfVGe. Without the LO–TO splitting, its longitudinal modes may be too low at ζ = 0, and any interpolated point is less sure.", "Wavevectors q are in the reciprocal axes of the conventional cell.", "The values leave out spin–orbit coupling.", "The remaining notes are on the crystal's structure and ground state.", "The ground state's band edges weren't searched for again with spin–orbit coupling, so its gap with that may be too wide. The ground state's two gaps alone don't show whether spin–orbit coupling has inverted the bands.", "r²SCAN+rVV10 can choose the wrong magnetic order, or give one to a crystal that really has none."], "caution": "Some of these results are doubtful; see the notes after them.", "structure": {"cell": {"a": 8.147, "b": 4.012, "c": 8.221, "beta": 96.16}, "sites": [["Mn", "2e", 0.1325, 0.25, 0.1629], ["Zr", "2e", 0.6196, 0.25, 0.2661], ["Te", "2e", 0.1133, 0.25, 0.8137], ["Te", "2e", 0.3201, 0.25, 0.4683], ["Te", "2e", 0.6234, 0.25, 0.8926]], "relaxed_in": "r²SCAN+rVV10", "starting_structure": "a calculated one from the Alexandria database"}, "values": {"has_imaginary_modes": false, "highest_frequency_cm-1": 206, "optical_frequencies_at_gamma_cm-1": [56, 70, 71, 78, 83, 91, 99, 99, 99, 101, 110, 117, 123, 124, 130, 132, 139, 150, 154, 162, 164, 166, 167, 181, 181, 198, 200], "frequencies_at_zone_boundary_cm-1": {"q = (1/2, 0, 0)": [18, 37, 56, 56, 59, 75, 80, 87, 88, 89, 91, 100, 103, 106, 108, 124, 130, 130, 137, 143, 149, 158, 164, 166, 166, 171, 184, 184, 198, 201], "q = (1/2, 0, 1/2)": [31, 55, 56, 58, 67, 70, 73, 74, 87, 92, 97, 110, 111, 111, 116, 120, 126, 127, 130, 131, 147, 158, 163, 165, 166, 176, 177, 182, 200, 204], "q = (0, 0, 1/2)": [36, 38, 41, 51, 67, 71, 80, 88, 92, 92, 97, 100, 100, 104, 121, 122, 124, 130, 134, 134, 150, 153, 162, 164, 165, 169, 175, 181, 203, 206], "q = (0, 1/2, 1/2)": [55, 55, 69, 69, 81, 81, 87, 87, 91, 91, 99, 99, 115, 115, 126, 126, 134, 134, 139, 139, 157, 157, 162, 162, 168, 168, 179, 179, 189, 189], "q = (0, 1/2, 0)": [55, 55, 70, 70, 79, 79, 94, 94, 99, 99, 110, 110, 111, 111, 123, 123, 130, 130, 136, 136, 156, 156, 159, 159, 168, 168, 178, 178, 188, 188], "q = (1/2, 1/2, 1/2)": [57, 57, 75, 75, 80, 80, 86, 86, 92, 92, 104, 104, 113, 113, 127, 127, 135, 135, 146, 146, 151, 151, 159, 159, 169, 169, 177, 177, 184, 184], "q = (1/2, 1/2, 0)": [58, 58, 73, 73, 79, 79, 91, 91, 101, 101, 111, 111, 114, 114, 124, 124, 127, 127, 144, 144, 150, 150, 159, 159, 166, 166, 177, 177, 184, 184]}, "dispersion_cm-1": {"(ζ, 0, 0)": {"ζ = 0": [0, 0, 0, 56, 70, 71, 78, 83, 91, 99, 99, 99, 101, 110, 117, 123, 124, 131, 132, 139, 150, 153, 162, 165, 166, 167, 181, 181, 198, 200], "ζ = 1/4*": [13, 23, 36, 57, 65, 73, 77, 85, 88, 95, 97, 100, 105, 107, 112, 125, 126, 130, 132, 144, 150, 156, 164, 164, 167, 169, 178, 185, 199, 200], "ζ = 1/2": [18, 37, 56, 56, 59, 75, 80, 87, 88, 89, 91, 100, 103, 106, 108, 124, 130, 130, 137, 143, 149, 158, 164, 166, 166, 171, 184, 184, 198, 201]}, "(0, ζ, 0)": {"ζ = 0": [0, 0, 0, 56, 70, 71, 78, 83, 91, 99, 99, 99, 101, 110, 117, 123, 124, 131, 132, 139, 150, 153, 162, 165, 166, 167, 181, 181, 198, 200], "ζ = 1/4*": [42, 47, 56, 74, 78, 79, 83, 88, 91, 91, 99, 106, 112, 112, 122, 123, 123, 128, 140, 144, 148, 153, 158, 160, 171, 174, 177, 180, 186, 190], "ζ = 1/2": [55, 55, 70, 70, 79, 79, 94, 94, 99, 99, 110, 110, 111, 111, 123, 123, 130, 130, 136, 136, 156, 156, 159, 159, 168, 168, 178, 178, 188, 188]}, "(0, 0, ζ)": {"ζ = 0": [0, 0, 0, 56, 70, 71, 78, 83, 91, 99, 99, 99, 101, 110, 117, 123, 124, 131, 132, 139, 150, 153, 162, 165, 166, 167, 181, 181, 198, 200], "ζ = 1/4*": [17, 23, 43, 56, 60, 69, 77, 86, 91, 95, 98, 100, 102, 113, 115, 123, 124, 129, 133, 139, 150, 153, 164, 164, 165, 166, 177, 183, 200, 203], "ζ = 1/2": [36, 38, 41, 51, 67, 71, 80, 88, 92, 92, 97, 100, 100, 104, 121, 122, 124, 130, 134, 134, 150, 153, 162, 164, 165, 169, 175, 181, 203, 206]}}, "density_of_states": {"bin_width_cm-1": 20, "percent_of_modes": [0, 2, 7, 10, 15, 15, 14, 11, 17, 8, 1]}, "mean_frequency_cm-1": 121, "mean_frequency_by_element_cm-1": {"Mn": 126, "Zr": 154, "Te": 109}, "debye_temperature_of_the_mean_frequency_K": 233, "widest_gap_cm-1": 0, "zero_point_energy_meV_per_atom": 22.6, "vibrational_free_energy_meV_per_atom": {"50 K": 22, "100 K": 16, "200 K": -9, "298 K": -46, "600 K": -203, "1000 K": -471}, "vibrational_entropy_J_per_K_mol_atoms": {"50 K": 5.6, "100 K": 16.2, "200 K": 31.1, "298 K": 40.6, "600 K": 57.8, "1000 K": 70.5}, "isochoric_heat_capacity_J_per_K_mol_atoms": {"50 K": 10.7, "100 K": 19.2, "200 K": 23.3, "298 K": 24.2, "600 K": 24.7, "1000 K": 24.9}, "isochoric_specific_heat_at_298_K_J_per_g_K": 0.228, "mean_on_site_force_constant_N_per_m": {"Mn": 56, "Zr": 137, "Te": 100}, "rms_displacement_along_one_axis_at_298_K_Å": {"Mn": 0.118, "Zr": 0.083, "Te": 0.094}, "rms_displacement_along_one_axis_at_0_K_Å": {"Mn": 0.053, "Zr": 0.038, "Te": 0.038}, "rms_displacement_by_axis_at_298_K_Å": {"Mn": {"a": 0.113, "b": 0.115, "c": 0.124}, "Zr": {"a": 0.09, "b": 0.079, "c": 0.08}, "Te": {"a": 0.096, "b": 0.089, "c": 0.097}}}, "ground_state": {"method": "r²SCAN+rVV10", "program": "dft", "energy_above_hull_meV_per_atom": 86, "magnetic_order": "antiferromagnetic"}, "notes_on_the_results": {"notes": ["With so small a gap the electrons are smeared by 0.15 eV, as a metal's are, which can put some of them across it.", "The zone's boundary is listed only where a wave doubles the cell. The softest mode there has 73% of its kinetic energy on Te, 15% on Zr and 12% on Mn, and moves the atoms mostly along c.", "The spectrum has no gap wider than 6 cm⁻¹.", "The forces are those of its calculated antiferromagnetic order at 0 K.", "The remaining notes are on the crystal's structure and ground state.", "Calculated moments can open a gap as narrow as this crystal's in one that is really a metal, as r²SCAN's do in TaSe₂, though a real gap may also be wider."]}, "run_times": {"this_property": ["r²SCAN+rVV10 single point, 94 runs (spin-polarised): from 31 s (20 atoms, 128 k-points) to 10 min (40 atoms, 64 k-points) on 16 vCPUs, summing to 4.1 h.", "phonopy, phonon spectrum and thermal properties from given force constants (10 atoms): 2 s on 4 vCPUs (AMD EPYC).", "phonopy, phonon density of states from given force constants (10 atoms): 1 s on 4 vCPUs (AMD EPYC).", "phonopy, phonon dispersion from given force constants (10 atoms): 1 s on 4 vCPUs (AMD EPYC).", "Together these used 66 vCPU-hours."]}}